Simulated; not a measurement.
{"formula": "AmPd2", "space_group": "Fd-3m", "property": "orbital make-up of the electronic states", "method": {"name": "r²SCAN, with Löwdin's projections of the states", "program": "our DFT code", "known_error": "In our tests on 61 crystals, our DFT code and VASP agreed within 0.05 eV on a centre and 1 point on a share nine times in ten, but another choice of orbitals often changes a share by 10 to 60% of itself, and typically moves a centre by 0.1 eV, or by 0.3 for an early metal's d and 0.7 for a metal's p."}, "notes": ["Our DFT code projects the states on free atoms' orbitals, made orthogonal by Löwdin's method, and our own script averages over energy, so counts and shares are approximate.", "A shell's centre is the mean energy of the middle 80% of its filled states, over all its element's atoms, and its marks are the means around their 10% and 90% points. Its count includes its share of the bonds, so a formally empty shell has one too.", "Energies are from the Fermi level, and states are counted down to −12 eV, or −17 for Am 6d. A shell may have gaps between its marks, so its centre is a mean and needn't be a level. Weight in a distant band can pull a mark far out, and the centre too.", "In reality the 5f states of Am are much changed by spin–orbit coupling and by correlation, which are left out, so their figures are only a rough guide.", "Densities of states are of both spins, and are converged to about 5%, except beside narrow peaks and in dips. Those at the Fermi level are averaged over about 0.1 eV, so beside a steep edge they take in its tail.", "The rest of the states lies in shells that aren't named, such as most elements' outer s, or in no orbital, as between the atoms. Most metals' empty p shells aren't projected on, so their neighbours' counts and shares take in part of that weight.", "The d shell of Am is wide enough to take in part of the neighbours' states, so its weight in the filled states and at the Fermi level can be too high.", "The remaining notes are on the crystal's structure and ground state.", "One compound that might be among its lowest competing phases, Am₁₀Pd₂₁ (structure by analogy, space group C2/m, with 62 atoms in its primitive cell), went uncalculated, so the energy above the hull may be too low.", "Nearly all the compounds of Am from which the hull is built are copies of like elements' compounds, so a missing competing phase is likelier than usual.", "A partly filled 5f shell has several states in r²SCAN, and a calculation can end in one that is up to 0.1 eV per atom above the lowest, with another gap and another ranking of the magnetic orders. In our tests, r²SCAN's volumes for metals with moments on americium ran from 4 to 15% too large. In our tests against measurement, r²SCAN bound trivalent americium too weakly, by about 0.8 eV for each Am atom, and tetravalent by 0.4. So it can make americium divalent where it really isn't.", "The ground state's moments on americium are the spins alone, without the orbital moments that spin–orbit coupling brings. In trivalent americium, the usual kind, the orbital moment cancels the spin, so americium may really have no moment.", "DFT can miss strong correlation in the 5f bands of americium, so the real states at the Fermi level may be quite different.", "r²SCAN can give a metal moments that are too large, or that the real one lacks, and can choose the wrong order."], "caution": "The crystal's structure or ground state is in some doubt; see the notes after the results.", "structure": {"origin_choice": 2, "cell": {"a": 7.734}, "sites": [["Am", "8a", 0.125, 0.125, 0.125], ["Pd", "16d", 0.5, 0.5, 0.5]], "relaxed_in": "r²SCAN", "starting_structure": "a guess, made by putting other elements into another crystal's structure, with its cell estimated from like compounds, by learned potentials and a fit to DFT's volumes"}, "values": {"filled_shells": {"Am 6d": {"electrons_per_atom": 1.8, "centre_eV": -2.8, "lower_mark_eV": -4.5, "upper_mark_eV": -0.7}, "Am 5f": {"electrons_per_atom": 6.7, "centre_eV": -0.5, "lower_mark_eV": -1.3, "upper_mark_eV": -0.2}, "Pd 4d": {"electrons_per_atom": 9.3, "centre_eV": -2.89, "lower_mark_eV": -4.4, "upper_mark_eV": -1.2}}, "states_at_the_fermi_level_per_eV_per_atom": 0.72, "mean_states_per_eV_per_atom_in_ranges_from_the_fermi_level": {"−1.5 to 0 eV": 2.07, "−0.3 to 0 eV": 2.38, "0 to 0.3 eV": 0.62, "0 to 1.5 eV": 0.44}, "shares_at_the_fermi_level_percent": {"Am 5f": 46, "Pd 4d": 27, "Am 6d": 13, "the rest": 14}, "states_at_the_fermi_level_per_eV_per_atom_of_its_element": {"Am 6d": 0.28, "Am 5f": 1.0, "Pd 4d": 0.3}}, "ground_state": {"method": "r²SCAN", "program": "our DFT code", "energy_above_hull_meV_per_atom": 0, "magnetic_order": "ferromagnetic"}, "notes_on_the_results": {"notes": ["Within 1.5 eV of the Fermi level the density of states, per eV and atom and averaged over about 0.1 eV, is highest (3.83) at −0.50 eV. It stays above half of that from −0.72 to −0.12 eV. Within 1.5 eV of the Fermi level it is lowest (0.33) at +0.60 eV.", "The remaining notes are on the crystal's structure and ground state.", "Spin–orbit coupling takes the ground state's density of states at the Fermi level from 0.72 to 1.48 per eV per atom. So large a change may come from a sharp peak, and is then unreliable."]}, "run_times": {"this_property": ["Our DFT code, r²SCAN single point with density of states (6 atoms, 8×8×8 k-mesh, 15×15×15 k-mesh for the density of states, spin-polarised): 84 s on 4 vCPUs (Intel Xeon)."]}}